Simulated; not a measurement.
{"formula": "MoO3", "space_group": "Pnma", "property": "point defect", "of": {"defect": "N on O's site", "site": ["O", "4c", 0.2256, 0.25, 0.0345]}, "method": {"name": "HSE06 supercell at one k-point, with the atoms relaxed from where r²SCAN+rVV10 left them after a search in PBEsol, and corrected for its size, with r²SCAN+rVV10's changes of energy in a larger supercell of 256 atoms", "program": "VASP 6.6.1, with our DFT code for the band gap and the permittivities, and pydefect 0.10.1 for the correction", "known_error": "Only two deep acceptors' levels were checked, which were 0.06 and 0.13 eV deeper than measured; those tests had no larger supercell and no relaxation in the hybrid."}, "notes": ["In such a compound of Mo, HSE06's gap may be too wide as well as too narrow, and the levels' depths err with it.", "The remaining notes are on the crystal's structure and ground state.", "A real form can lie above another if it is made at high pressure or temperature. DFT can also misrank two forms, as r²SCAN puts rutile above anatase, and hcp Co above bcc.", "The gap in r²SCAN+rVV10 is typically 20 to 30% too narrow, by our tests."], "caution": "Some of these results are doubtful; see the notes after them.", "values": {"host_band_gap_eV": 3.54, "stable_charges": [3, 1, -1], "further_charges_may_be_stable": true, "transition_levels": [{"charges": "+3/+1", "above_valence_band_eV": 1.82, "below_conduction_band_eV": 1.73}, {"charges": "+1/-1", "above_valence_band_eV": 2.21, "below_conduction_band_eV": 1.33}]}, "structure": {"cell": {"a": 13.767, "b": 3.677, "c": 3.906}, "sites": [["Mo", "4c", 0.105, 0.25, 0.0779], ["O", "4c", 0.0889, 0.25, 0.5206], ["O", "4c", 0.2256, 0.25, 0.0345], ["O", "4c", 0.4338, 0.25, 0.4999]], "relaxed_in": "r²SCAN+rVV10", "starting_structure": "a measured one from the Crystallography Open Database"}, "ground_state": {"method": "r²SCAN+rVV10", "program": "our DFT code", "energy_above_hull_meV_per_atom": 24, "magnetic_order": "none"}, "notes_on_the_results": {"notes": ["Charges from +3 to −1 were calculated, in a supercell of 128 atoms whose images lie 10.7 Å apart. There, at one mean-value k-point, away from Γ, VASP relaxed 90 defect structures with PBEsol, and then, with r²SCAN+rVV10, the best at each charge that the defect held. A relaxation stops, often at its first step in the second functional, once it is predicted to gain under 4 meV more in the first or 8 meV in the second, and that gain is counted. One that runs out of steps may have up to 50 meV left. The size correction (after Kumagai and Oba) uses a static permittivity of 7 to 29 by axis. Each of three sites of O had its own search through the charges. The numbers here are for the site O2, on which the defect costs least in r²SCAN+rVV10, to within 0.05 eV, at a charge of +1.", "VASP then relaxed the perfect cell and six of the defect's structures in HSE06, on the same lattice but without dispersion forces. The perfect cell's atoms moved by up to 0.06 Å, which gained 0.97 eV, and the defect's structures were given the same moves beforehand. The valence-band top is the perfect cell's highest level, moved by r²SCAN's step from its k-point to the true top. The gap of 3.54 eV is HSE06's by our DFT code on r²SCAN's structure, plus the 0.27 eV by which relaxing widened it at the cell's k-point.", "With r²SCAN+rVV10, VASP also relaxed the states that are stable or nearly so in a larger supercell, of 256 atoms whose images lie 15.6 Å apart, and corrected them likewise. That changed their energies by +0.22 eV at +3, +0.15 eV at +2, 0.00 eV at +1, −0.02 eV at 0 and 0.00 eV at −1. HSE06 wasn't run in that cell, and its energies at those charges are given the same changes. A still larger cell might move a level by up to as much again, either way.", "As the Fermi level rises through the gap, the defect's charge goes from +3 to +1, then −1. (+3/+1) lies 1.82 eV above the valence-band top and 1.73 eV below the conduction-band bottom. It takes more than one electron at once (negative U), and there the charge +2 lies 0.14 eV higher. (+1/−1) lies 2.21 eV above the valence-band top and 1.33 eV below the conduction-band bottom. It takes more than one electron at once (negative U), and there the charge 0 lies 0.21 eV higher.", "Counting from the valence-band top, the study from r²SCAN+rVV10's energies, in HSE06's gap of 3.27 eV on r²SCAN's structure, has (+3/+2) at 1.49 eV; (+2/+1) at 1.59 eV; (+1/−1) at 2.06 eV.", "At a charge of −1, it has 1 Mo at 1.62 Å, where O had 1 Mo at 1.65 Å. At a charge of +1, it has 1 O at 1.31 Å and 1 Mo at 1.76 Å, where O had 1 Mo at 1.65 Å, and lies 0.9 Å off the site, and one O atom has moved 0.7 Å towards the defect's site. At a charge of +3, it has 1 O at 1.14 Å, where O had 1 Mo at 1.65 Å (of which 1 Mo is now 1.90 Å away), and one O atom has moved 2.3 Å towards the defect's site.", "The defect's own relaxation in HSE06 gained 0.25 eV at +3, 0.15 eV at +2, 0.10 eV at +1, 0.14 eV at 0 and 0.01 eV at −1.", "The following capture's numbers are only for information, and aren't settled, since one of its two states isn't counted as stable. At a charge of −1 the defect can capture a hole from the valence-band top, which frees 2.00 eV. The atoms then move, by 7.0 amu^½ Å in mass-weighted distance, and give 1.16 eV to phonons, so the emission peaks at 0.84 eV. Of that relaxation, 0.21 eV is the correction for the cell's size, mostly for the ions' polarisation beyond it. The motion and its forces are only those within the cell. By the forces that set off that motion, the phonons' mean energy is 72 meV, and so the Huang–Rhys factor is 16. That makes the band 0.68 eV wide at half its height in the cold, and 0.73 eV at 300 K. The two states' parabolas cross 0.15 eV up, which is the classical barrier to capture without light. Any error in HSE06's gap passes into these energies. This capture is at the level (0/−1), 2.00 eV above the valence-band top and 1.54 eV below the conduction-band bottom. That isn't among the levels above, since the state at a charge of 0 misses being stable by 0.21 eV where it comes nearest. In that state, with one unpaired electron and 67% of the atoms' spin on one Mo, it has 1 O at 1.27 Å and 1 Mo at 1.74 Å, where O had 1 Mo at 1.65 Å, and lies 0.9 Å off the site, and one O atom has moved 0.7 Å towards the defect's site.", "The levels on the other sites are only for information, and are from r²SCAN+rVV10's energies in the first supercell, counted from HSE06's valence-band top. On O3 it costs 0.52 eV more in mid-gap, and has (+3/+2) at 0.51 eV; (+2/+1) at 1.44 eV; (+1/0) at 1.46 eV; (0/−1) at 1.80 eV. On O1 it costs 0.10 eV more in mid-gap, and has (+3/+2) at 1.32 eV; (+2/+1) at 1.79 eV; (+1/−1) at 1.97 eV.", "No charge more positive than +3 was calculated, though it may reach one, so a level may be missing. Only the nearest neighbours are listed, so longer bonds may be left out. An element's sites are numbered in the order in which the structure lists them.", "The remaining notes are on the crystal's structure and ground state.", "The crystal lies 24 meV per atom above another structure of this formula, in space group P2_1/c."]}, "run_times": {"this_property": ["Our DFT code, r²SCAN single point, 2 runs (16 atoms): 12 s (50 k-points) and 14 s (196 k-points) on 4 vCPUs (Intel Xeon).", "Our DFT code, r²SCAN single point with band energies, 3 runs (16 atoms): from 7 s (50 k-points, bands at 8 k-points) to 12 s (120 k-points, bands at 4 k-points) on 4 vCPUs, summing to 29 s.", "Our DFT code, HSE06 single point with band energies (16 atoms, 50 k-points, bands at 5 k-points): 41 s on 16 vCPUs (AMD EPYC).", "Our DFT code, r²SCAN DFPT Γ-point phonons, permittivity and Born charges with their ground state (16 atoms, 50 k-points, further k-points of its own for the field's response): 2.6 min on 4 vCPUs (Intel Xeon Platinum 8488C).", "pydefect, finite-size charge corrections, 113 runs: 2 to 6 s each on 4 vCPUs, summing to 7.1 min.", "Its runs, timed or not, include those on the perfect crystal, and the semilocal search for the defect's structures."]}}